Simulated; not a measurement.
{"formula": "Y2In5Ga", "space_group": "Pbam", "property": "optical response and colour of a metal", "method": {"name": "r²SCAN", "program": "dft", "known_error": "In our tests on 21 metals, its reflectance near 633 nm missed the measured one by 4 percentage points in the median, but by 19 to 28 in copper, TiN and AuAl₂, and in an earlier test by 38 in VN."}, "notes": ["The spectrum is that of independent particles, without local fields or spin–orbit coupling. The free electrons' damping isn't calculated, but taken as 0.1 eV. The transitions between bands are smeared by 0.1 eV, and their lifetimes, which would smooth peaks and dips, are left out.", "A reflectance is a flat surface's at normal incidence, and the colour is that of its mirror reflection in daylight. They and ε are means over polarisations. The film is free-standing and has that mean ε, and the sunlight is AM1.5G. The sphere is far smaller than the wavelength, and a value for a range is a mean over photon energy.", "The lowest plasmon is taken as the first energy at which ε₁ rises through zero with an ε₂ under 2, or under 5 if that zero is sharp. The strongest peak of energy loss can lie far higher. Over 8 eV ε₁ often grazes zero, so the plasmon can be many eV wide, and another zero could have counted. Its energy hasn't been tested against measurement."], "structure": {"cell": {"a": 6.485, "b": 12.973, "c": 4.517}, "sites": [["Y", "4g", 0.234, 0.38, 0], ["In", "2b", 0, 0, 0.5], ["In", "4g", 0.2405, 0.1258, 0], ["In", "4h", 0.0135, 0.7478, 0.5], ["Ga", "2d", 0, 0.5, 0.5]], "relaxed_in": "r²SCAN", "starting_structure": "a calculated one from the Alexandria database"}, "values": {"unscreened_plasma_energy_of_free_electrons_eV": 5.62, "least_unscreened_plasma_energy_over_polarisations_eV": 5.46, "polarisation_of_plasmon_and_onset": "none, as they are those of the mean ε", "lowest_plasmon_eV": 12.4, "interband_onset_eV": null, "reflectance_percent": {"450 nm": 69, "550 nm": 73, "633 nm": 71, "650 nm": 71}, "permittivity_at_633_nm": {"ε1": -17, "ε2": 30}, "interband_ε2": {"0.5 eV": 66, "0.75 eV": 27, "1 eV": 37, "1.25 eV": 41, "1.5 eV": 38, "2 eV": 28, "3 eV": 11, "5 eV": 7.2}, "plasmonic_quality_−ε1/ε2_at_633_nm": 0.56, "colour_CIELAB": {"L*": 88, "a*": -1, "b*": 2, "C*": 3}, "sunlight_absorbed_by_an_opaque_piece_percent": 28, "daylight_through_a_10_nm_film_percent": 16, "width_of_hyperbolic_range_eV": 0.0, "absorption_of_a_small_sphere_in_water_um2_per_um3": {"400 to 700 nm": 12, "700 to 1350 nm": 3.5}, "mean_interband_ε2_from_800_to_2500_nm": 38}, "ground_state": {"method": "r²SCAN", "program": "dft", "energy_above_hull_meV_per_atom": 25, "magnetic_order": "none"}, "notes_on_the_results": {"notes": ["The free electrons' plasma energy is 5.62 eV (5.5 along a, 5.5 along b and 5.9 along c). With the transitions between bands, the lowest plasmon lies at 12.40 eV, where the mean ε₁ rises through zero and ε₂, with the free electrons' part, is 0.14.", "Up to 8 eV, the mean ε₂ of the transitions between bands has a local peak of 42 at 1.2 eV. It is already over 1 at 0.3 eV, the lowest energy that is looked at, so no onset is given. A clear window, in which it stays under 1 just above the plasmon, is looked for only where the plasmon lies under 5 eV.", "At 633 nm, depending on the polarisation, it reflects 72% along a, 73% along b and 69% along c, a contrast of 4 points.", "The absorption of a small sphere of it in water has no strong, clear peak between 0.5 and 5 eV, but rises to 72 μm² per μm³ by 5 eV. The sphere's plasmon needs ε₁ near −3.5 and a small ε₂."]}, "run_times": {"this_property": ["r²SCAN single point with independent-particle optics (16 atoms, 180 k-points, 90-point k-mesh for the optics, 228 bands, k·p interpolation between the k-points): 49 s on 16 vCPUs (AMD EPYC)."]}}